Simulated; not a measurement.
{"title": "Diffusion of In through RhAl, by Al vacancies", "series": ["Guests in RhAl, on the Al site", "In in intermetallic compounds, on a host atom's site"], "method": "Plane-wave PAW DFT in our DFT code, in a neutral periodic cell of the ideal crystal, of fixed size, at 0 K, with no zero-point energy or spin–orbit coupling. The learned potential PET-OMat-S 1.0 proposed starting structures, and gives none of the values. r²SCAN relaxed them with quicker settings: a 2×2×2 k-mesh, a smearing of 0.2 eV, coarser grids, larger cores for a host's late metals, and plane waves that fade out around 390 eV. r²SCAN's energies are single points at those structures, on a 8×8×8 mesh (interpolated from a coarser one) with that cutoff at 450 eV and a search for lower electronic and magnetic states, and are extrapolated from a smearing of 0.1 eV to none. PBEsol, RPBE and optB86b-vdW gave single points on the coarse mesh, with spin only where r²SCAN has moments and with those structures stretched to each one's own lattice, and take r²SCAN's correction for the mesh.", "search": "The potential found 7 forms and tried 72 paths between them. r²SCAN then made 8 relaxations, screened the saddles that could matter by single points, and made 2 climbing-image elastic bands, from bent starts. No saddle's vibrations were calculated. The search allows one vacancy, within 5.4 Å of the guest, and at most one host atom on a wrong site, so it leaves out clusters of vacancies. This is diffusion through the perfect lattice, while in a real film grain boundaries are often much faster.", "definitions": "The migration barrier is the highest saddle of the lowest path found on which the guest can travel without end, over the defect's lowest form. The pair has to travel as a whole, so the vacancy must also get round the guest, or leave it and come back. A binding energy is positive where the two attract. The activation energies are the highest saddle over the lone guest on its site, with and without the cost of making the vacancy, and hold at low temperature while few guests are paired. But where a vacancy costs less than the binding energy, most guests on these sites are paired in equilibrium, so the one with equilibrium vacancies counts from the pair, and equals the migration barrier. Clusters aren't allowed for. A guest that prefers another sort of site has to pay that difference too. A removed host atom goes to a reservoir at either of two limits. Each is where the host meets that pure element (face-centred cubic Rh; face-centred cubic Al) or, if that comes first, where the other element's vacancies cost nothing. Each method has its own limits, which are named as in r²SCAN. These are outer bounds, which ignore antisites, the host's other compounds and any that the guest would form. A relaxation volume is by how much the defect would swell a free crystal, and directions are on the conventional cell's three axes.", "known_errors": "Against measurements, the main method's activation energies with equilibrium vacancies, taken at a pure element's chemical potential or midway between the two and not at these records' narrower limits, were 51% off on average (2.25 eV, and at worst 101% too high, for Mo in MoSi₂) for 10 cases in TiC, ZrC, NbC, NiAl, MoSi₂, TiSi₂, CoSi₂ and TiN, and 9 were too high. That misses our mark for the values. The other functionals erred alike. The cell's size and the search's limits explain a part. The rest, which wasn't tested, is probably that real samples are off stoichiometry, and diffuse by clusters of defects or along boundaries. So diffusion in a real film may be many decades faster. The barrier wasn't checked apart from the other terms. In tests, a final mesh 1.6 times as dense moved 9 barriers by 0.01 eV on average (0.4% of their size, and 0.03 eV at most), and 21 vacancies' formation energies by 0.03 eV on average (1.4% of their size, and 0.13 eV at most). Cells of twice the size moved 14 barriers by 0.09 eV on average (3.0% of their size, and 0.39 eV at most), and 12 vacancies' formation energies by 0.07 eV on average (2.3% of their size, and 0.29 eV at most). VASP in our DFT code's place moved 7 barriers by 0.01 eV on average (0.3% of their size, and 0.02 eV at most), and 4 vacancies' formation energies by 0.01 eV on average (0.3% of their size, and 0.02 eV at most). The search can miss a lower path or form. Of 53 routes that a test searched again, twice as hard and with other potentials, 4 ended with a saddle or a resting form over 0.1 eV lower, and 2 with one that much higher, by up to 23% of the barrier. Binding energies are less sure in proportion. The denser mesh moved 7 of them by 0.03 eV on average (9% of their size, and 0.06 eV at most), and the larger cells moved 10 by 0.04 eV (10%, and 0.14 eV at most).", "host": {"name": "RhAl", "structure": "CsCl type", "space_group": "Pm-3m (221)", "r²SCAN lattice constants, Å": [2.979, 2.979, 2.979], "r²SCAN bulk modulus, GPa": 213, "supercell": "108 sites, at least 12.64 Å from their images", "formation energy, eV per atom": {"r²SCAN": -1.16, "PBEsol": -1.09, "RPBE": -1.06, "optB86b-vdW": -1.07}, "r²SCAN mean Bader charges, e": {"Rh": -2.15, "Al": 2.15}, "r²SCAN chemical potentials, in eV from the pure elements'": {"Rh-rich (where Al vacancies cost nothing)": {"Rh": -0.2, "Al": -2.13}, "Al-rich (where Rh vacancies cost nothing)": {"Rh": -1.98, "Al": -0.34}}}, "values": {"migration barrier, eV": {"r²SCAN": 2.28, "PBEsol": 2.19, "RPBE": 1.94, "optB86b-vdW": 2.05}, "vacancy's formation energy, eV": {"against pure Al": {"r²SCAN": 2.13, "PBEsol": 2.22, "RPBE": 1.89, "optB86b-vdW": 2.02}, "Rh-rich (where Al vacancies cost nothing)": {"r²SCAN": 0.0, "PBEsol": 0.05, "RPBE": 0.0, "optB86b-vdW": 0.0}, "Al-rich (where Rh vacancies cost nothing)": {"r²SCAN": 1.78, "PBEsol": 1.98, "RPBE": 1.59, "optB86b-vdW": 1.73}}, "activation energy with equilibrium vacancies, eV": {"Rh-rich (where Al vacancies cost nothing)": {"r²SCAN": 2.28, "PBEsol": 2.19, "RPBE": 1.94, "optB86b-vdW": 2.05}, "Al-rich (where Rh vacancies cost nothing)": {"r²SCAN": 3.87, "PBEsol": 4.0, "RPBE": 3.35, "optB86b-vdW": 3.6}}, "binding energy of the lowest pair, eV": {"r²SCAN": 0.19, "PBEsol": 0.17, "RPBE": 0.18, "optB86b-vdW": 0.17}, "activation energy at a fixed concentration of vacancies, eV": {"r²SCAN": 2.08, "PBEsol": 2.02, "RPBE": 1.77, "optB86b-vdW": 1.87}, "r²SCAN binding energy of a pair 5.16 Å apart, partly with the quicker settings, eV": 0.01, "the path's highest hop that moves the guest": {"in which": "the guest moves 2.79 Å", "its top over the lowest pair, eV": {"r²SCAN": 2.28, "PBEsol": 2.19, "RPBE": 1.94, "optB86b-vdW": 2.05}}, "directions": "That barrier is for travel in all three dimensions.", "agreement": "r²SCAN, PBEsol, RPBE and optB86b-vdW put the migration barrier from 1.94 to 2.28 eV, a spread of 15% of r²SCAN's value."}, "rates": {"about": "Each is log₁₀ of a rate in s⁻¹, as ν exp(−E/kT) with that functional's energy. ν is 3.5 THz, the frequency in a sine-shaped well of the limiting hop's r²SCAN height, length and mass. That leaves out the entropy and the number of equivalent hops, which can add two or more decades, and an error of 0.1 eV is 0.75 decades at 400 °C.", "one pair's passages over the highest saddle": {"100 °C": {"r²SCAN": -18.2, "PBEsol": -17.1, "RPBE": -13.7, "optB86b-vdW": -15.1}, "400 °C": {"r²SCAN": -4.5, "PBEsol": -3.9, "RPBE": -2.0, "optB86b-vdW": -2.8}, "800 °C": {"r²SCAN": 1.8, "PBEsol": 2.2, "RPBE": 3.4, "optB86b-vdW": 2.9}}}, "the lowest form, in r²SCAN": {"form": "The guest is on a site of Al, 0.1 Å from its centre. Empty site: Al (2.9 Å from the guest).", "guest's nearest atoms' distances, Å": {"Rh": [2.62, 2.62, 2.62, 2.62, 2.69, 2.69, 2.69, 2.69], "Al": [3.0, 3.0, 3.0, 3.0, 3.08]}, "guest's Bader charge, e": 0.66, "guest's Bader volume, Å³": 13.8, "guest's moment, μB": 0.0, "relaxation volume, Å³": 1.3, "atoms around the guest (x y z from it, Å)": "Rh -1.55 -1.42 1.56; Rh 1.55 -1.42 -1.56; Rh 1.55 -1.42 1.56; Rh -1.55 -1.42 -1.56; Rh 1.52 1.62 -1.52; Rh -1.52 1.62 1.52; Rh -1.52 1.62 -1.52; Rh 1.52 1.62 1.52; Al 2.99 0.08 0.00; Al 0.00 0.08 -3.00; Al -3.00 0.08 0.00; Al 0.00 0.08 3.00; Al 0.00 3.08 0.00"}, "the highest saddle, in r²SCAN": {"on a hop in which": "the guest moves 2.79 Å", "guest's nearest atoms' distances, Å": {"Rh": [2.43, 2.43, 2.43, 2.43]}, "guest's Bader charge, e": 0.79, "guest's Bader volume, Å³": 15.7, "guest's moment, μB": 0.0, "relaxation volume, Å³": 8.2, "atoms around the guest (x y z from it, Å)": "Rh 1.72 0.00 1.72; Rh 1.71 0.00 -1.72; Rh -1.72 0.00 1.71; Rh -1.72 0.00 -1.71; Al 2.96 -1.48 0.00; Al 2.96 1.48 0.00; Al -0.01 -1.48 2.96; Al -0.01 1.48 2.96; Al -0.01 -1.48 -2.97; Al -0.01 1.48 -2.97; Al -2.98 -1.48 0.00; Al -2.97 1.48 0.00"}, "path": {"about": "Energies here are r²SCAN's with the quicker settings, over form A, which is the lowest with the final ones. These hops can be repeated without end, and each round advances the guest by 2.11 Å along [0 1 -1] on average.", "forms": {"A": {"energy, eV": 0.0, "form": "The guest is on a site of Al, 0.1 Å from its centre. Empty site: Al (2.9 Å from the guest)."}, "B": {"energy, eV": 0.17, "form": "The guest is on a site of Al, 0.01 Å from its centre. Empty site: Al (4.2 Å from the guest)."}}, "hops": [{"from": "A", "to": "B", "in which": "an atom of Al moves 2.87 Å", "top, eV": 2.12}, {"from": "B", "to": "A", "in which": "an atom of Al moves 2.87 Å", "top, eV": 2.12}, {"from": "A", "to": "A", "in which": "the guest moves 2.79 Å", "top, eV": 2.26}]}, "run_times": ["r²SCAN relaxation of the perfect supercell, in our DFT code (108 atoms): 87 s on 16 vCPUs (AMD EPYC).", "r²SCAN single points at the full cutoff, on the fine mesh with a search for lower electronic states, and on the coarse mesh, in our DFT code, 6 runs (107 to 108 atoms): 44 to 53 s each on one H100.", "single points in PBEsol, RPBE, optB86b-vdW, in our DFT code, 4 runs (107 to 108 atoms): 9 to 21 s each on one H100.", "relaxations of a reference crystal or molecule in each functional, in our DFT code, 8 runs (1 to 2 atoms): 5 to 18 s each on 8 vCPUs (AMD EPYC).", "a search for forms and paths with the learned potential PET-OMat-S 1.0, which only proposes structures (107 atoms): 487 s on 8 vCPUs (Intel Xeon).", "a stretch of the search for the lowest path, which is many r²SCAN relaxations and elastic bands, in our DFT code (107 atoms): 53 s on one H100.", "a search for single sites' forms with the learned potential PET-OMat-S 1.0, which only proposes structures, 2 runs (107 to 108 atoms): 33 to 154 s each on 4 vCPUs (Intel Xeon).", "r²SCAN relaxations of one site, in our DFT code, 2 runs (107 to 108 atoms): 38 to 57 s each on 8 vCPUs (AMD EPYC, AMD EPYC 9755)."]}